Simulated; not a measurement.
{"formula": "Cs2K2CdAs2", "space_group": "R-3m", "property": "Bader charges", "method": {"name": "r²SCAN+rVV10, with Bader's analysis of the density", "program": "our DFT code", "known_error": "In our tests on over 100 crystals, our DFT code's and VASP's mean charges of an element differed by 0.01 e in the median, and by about 0.3 e at most, in perchlorates, where our DFT code's match a calculation with all the electrons."}, "notes": ["A Bader charge is not an oxidation state: in a salt it's usually smaller, and in an alloy it also counts how the atoms share the space.", "Our own script averages the atoms' charges, and gives any maximum of the density on a bond between two like atoms of a non-metal or metalloid to those atoms."], "caution": "The crystal's structure or ground state is in some doubt; see the notes after the results.", "values": {"mean_charges_e": {"Cs": 0.68, "K": 0.76, "Cd": -0.08, "As": -1.41}, "mean_basin_volumes_Å3": {"Cs": 43.2, "K": 27.1, "Cd": 42.8, "As": 51.9}}, "structure": {"cell": {"a": 5.871, "c": 29.891}, "sites": [["Cs", "6c", 0, 0, 0.2054], ["K", "6c", 0, 0, 0.3847], ["Cd", "3a", 0, 0, 0], ["As", "6c", 0, 0, 0.0827]], "relaxed_in": "r²SCAN+rVV10", "starting_structure": "a calculated one, made by putting other elements into a structure from the Materials Project or the Crystallography Open Database and relaxing it with the learned potential PET-OMat"}, "ground_state": {"method": "r²SCAN+rVV10", "program": "our DFT code", "energy_above_hull_meV_per_atom": 9, "magnetic_order": "none"}, "notes_on_the_results": {"notes": ["The basins leave out 3% of the cell, where the density is under 0.001 electrons per bohr³.", "The remaining notes are on the crystal's structure and ground state.", "At its size, the gap in r²SCAN+rVV10 is typically 20 to 40% too narrow, by our tests, and can be under half the real one."]}, "run_times": {"this_property": ["Our DFT code, r²SCAN+rVV10 single point with Bader charges (7 atoms, 196 k-points): 49 s on 4 vCPUs (Intel Xeon)."]}}